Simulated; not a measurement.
{"material": "amorphous Ni₆₈Si₂₇W₅", "nominal_atomic_percent": {"Ni": 68.0, "Si": 27.0, "W": 5.0}, "how_its_cells_were_made": "The learned potential PET-MAD-S 1.6 cooled 6 melts of about 100 atoms (starting temperature 1800 to 1900 K) at 20 to 63 K/ps, with its pressure corrected to DFT's, to 45% of their starting temperature, and then to 300 K in a few ps. VASP, in r²SCAN at one k-point, without spin, then relaxed each glass's atoms and volume at 0 K. So fast a quench leaves more disorder than a real glass has, and the composition may really crystallise or unmix.", "cell": "Number 2 of 6. One cell's values scatter about the glass's.", "atoms_in_the_cell": {"Ni": 68, "Si": 27, "W": 5}, "structure": {"method": "A learned potential's quench, relaxed in r²SCAN by VASP.", "cubic_cell_side_angstrom": 10.379, "positions_angstrom": {"Ni": [[5.24, 5.69, 3.4], [5.88, 8.01, 2.83], [8.83, 2.83, 6.3], [5.53, 2.65, 7.1], [6.42, 10.02, 4.33], [6.99, 5.4, 1.86], [8.64, 10.01, 1.25], [3.37, 2.9, 2.47], [4.16, 9.92, 5.72], [0.22, 10.18, 2.98], [2.15, 8.4, 6.06], [8.88, 3.46, 3.72], [3.69, 0.07, 9.95], [2.27, 3.4, 4.87], [0.9, 5.08, 6.96], [7.55, 1.3, 7.97], [6.23, 7.54, 0.42], [0.52, 0.35, 0.72], [1.55, 9.04, 9.78], [5.34, 5.51, 10.11], [1.89, 0.5, 6.36], [6.48, 0.21, 2.03], [2.79, 4.57, 0.77], [1.61, 7.27, 8.07], [0.6, 7.88, 3.75], [0.5, 3.05, 0.32], [6.49, 9.96, 10.01], [9.46, 2.62, 8.8], [7.05, 3.58, 8.96], [0.15, 1.61, 4.61], [4.0, 8.02, 9.6], [1.24, 5.73, 4.63], [7.59, 1.7, 0.14], [0.87, 3.92, 2.85], [4.41, 3.47, 9.43], [6.9, 2.22, 4.83], [8.58, 8.94, 3.58], [10.38, 9.48, 5.43], [5.04, 1.83, 0.97], [0.19, 5.13, 9.16], [9.05, 5.51, 5.54], [8.32, 8.31, 9.8], [8.35, 0.32, 5.64], [8.79, 6.04, 0.41], [1.89, 6.73, 0.07], [4.31, 7.72, 7.1], [2.87, 1.25, 4.07], [4.28, 9.72, 3.29], [9.16, 6.93, 7.66], [6.98, 4.44, 6.44], [9.4, 2.0, 1.87], [6.83, 6.97, 6.69], [1.12, 2.68, 7.03], [5.15, 9.98, 8.01], [1.64, 6.26, 2.38], [4.95, 5.73, 5.74], [7.29, 6.0, 8.92], [10.28, 9.23, 7.9], [2.7, 2.17, 0.16], [4.79, 3.49, 4.58], [7.38, 6.79, 4.22], [6.94, 2.82, 2.32], [7.69, 9.3, 7.64], [10.22, 8.02, 1.38], [2.95, 0.51, 1.77], [3.37, 3.99, 7.0], [3.39, 1.65, 8.12], [3.29, 5.7, 8.75]], "Si": [[4.82, 9.25, 1.12], [2.07, 9.65, 4.24], [10.3, 7.42, 9.55], [6.97, 4.5, 4.17], [8.37, 8.3, 5.72], [6.13, 7.98, 8.61], [5.09, 4.07, 1.42], [9.01, 0.17, 9.44], [2.89, 9.46, 7.95], [5.53, 8.05, 5.13], [8.81, 4.61, 7.78], [8.42, 3.77, 0.61], [1.26, 1.83, 2.31], [3.72, 1.95, 5.96], [2.03, 3.71, 8.92], [6.18, 0.57, 6.31], [0.27, 7.23, 6.06], [0.37, 5.17, 0.98], [0.13, 3.83, 5.16], [7.95, 7.71, 1.83], [8.34, 0.92, 3.46], [5.34, 5.01, 7.88], [5.61, 1.57, 9.18], [3.14, 4.89, 3.42], [5.13, 1.52, 3.37], [9.98, 0.96, 6.96], [2.82, 6.12, 6.38]], "W": [[9.47, 5.92, 3.06], [3.35, 7.37, 4.05], [1.21, 0.99, 8.95], [2.28, 8.61, 1.79], [4.07, 6.71, 1.46]]}}, "density": {"method": "The volume that VASP's r²SCAN gave after the learned potential's quench.", "known_error": "Against 31 measured amorphous metals it was 3% high on average, and its root-mean-square error in a change was 9%.", "g_per_cm3": 8.42}, "resistivity": {"method": "Calculated by the Kubo–Greenwood formula, in r²SCAN without spin, by our plane-wave PAW DFT code, at 500 eV on a shifted 3×3×3 mesh. The formula's delta function is broadened to a half-width of 0.1 eV at 1/e of its height. The conductivity is averaged over the axes. The structure is VASP's relaxed one, with no thermal motion, so the temperature enters only by the Fermi function. Spin–orbit coupling, localisation beyond the cell, and a real sample's impurities, voids and surfaces are left out.", "known_error": "It narrowly missed our bar on 93 measured amorphous metals with under 40% of Mn, Fe and Co. It was about 10% low on average, and the root-mean-square error of the logarithm was 26% (32% among films), against 53% for one constant. By a split made afterwards, the 71 that are based on transition metals give 21% against 28%, with 83% of clearly different pairs in the right order, where our bar is 85%. All ten that measure over 300 µΩ cm came out at 0.4 to 0.7 of that. Only one of the 93 held nitrogen, and none was a boride or phosphide of an early transition metal.", "at_300_k_microohm_cm": 139.0, "at_other_broadenings_microohm_cm": {"0.05 eV": 143.0, "0.2 eV": 141.0, "0.4 eV": 144.0}, "notes_on_the_results": {"cautions": ["Among the checked alloys that were calculated at 100 to 200 µΩ cm, one constant did as well as this method (22%), so a small difference from another such alloy may not be real."]}}, "density_of_states": {"method": "Our sums over the same levels, in r²SCAN without spin, by our plane-wave PAW DFT code, each broadened by exp(−x²/s²) with s = 0.15 eV, and counting both spins.", "known_error": "It wasn't checked against measurements. A measured Sommerfeld coefficient is larger than the bare one, by the electrons' coupling to vibrations and spins.", "at_the_fermi_level_per_ev_and_atom": 0.6}, "run_times": ["r²SCAN ground state and Kubo–Greenwood sums in our DFT code (100 atoms): 151 s on 16 vCPUs (AMD EPYC)."]}